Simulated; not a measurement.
{"formula": "Hf0.111Zr0.889Se2", "space_group": "P-3m1", "property": "random alloy", "of": {"alloy": "Hf1-xZrxSe2", "x": 0.889}, "method": {"name": "r²SCAN+rVV10 on a special quasirandom cell of 81 atoms, at 0 K and without the entropy of mixing; the gap is HSE06's without spin–orbit coupling, self-consistent on one k-point, plus what a dense mesh adds in the end members, and with degenerate band edges averaged", "program": "The DFT code, and icet 4.0 for the arrangement"}, "notes": ["The gap with spin–orbit coupling is HSE06's, less the 0.15 eV that the coupling takes from the end members' gaps in r²SCAN+rVV10, in proportion.", "In our tests two codes' mixing energies differed by up to 1.3 meV per atom, which here would be 0.04 eV in the interaction parameter.", "The cell holds only 3 Hf atoms, so it is a rough stand-in for a random alloy, above all for the bowing.", "The distances are means over each shared site's 6 nearest atoms.", "Our list of phases has no other structure of this formula, so none was compared."], "values": {"band_gap_eV": 0.98, "band_gap_with_spin_orbit_eV": 0.83, "gap_type": "indirect", "valence_top_at": "Γ", "conduction_bottom_at": "L", "least_direct_gap_at_the_points_calculated_eV": 1.84, "bowing_at_this_x_eV": 0.08, "end_members_gaps_in_this_structure_eV": {"HfSe2": 1.16, "ZrSe2": 0.96}, "mixing_energy_meV_per_atom": 0.2, "interaction_parameter_eV_per_shared_site": 0.005, "formation_energy_eV_per_atom": -1.567, "density_g_per_cm3": 5.6, "volume_Å3_per_atom": 25.57, "volume_above_vegards_law_percent": 0.0, "mean_nearest_neighbour_distances_Å": {"Hf–Se": 2.67, "Zr–Se": 2.69}}, "structure": {"cell": {"a": 3.784, "c": 6.185}, "sites": [[{"Hf": 0.111, "Zr": 0.889}, "1a", 0, 0, 0], ["Se", "2d", "1/3", "2/3", 0.2535]], "relaxed_in": "r²SCAN+rVV10", "starting_structure": "one between the relaxed HfSe2 and ZrSe2, both begun in the structure of HfSe2, which is a calculated one from the Materials Project"}, "ground_state": {"method": "r²SCAN+rVV10", "program": "dft", "energy_above_hull_meV_per_atom": 0}, "notes_on_the_results": {"notes": ["The structure is the supercell's average, in HfSe2's symmetry, and the atoms lie up to 0.03 Å from its sites. A learned potential took the relaxation's first steps, and DFT finished it.", "The formation energy is relative to ω-Zr (lower in r²SCAN+rVV10 than its usual form), hcp Hf and trigonal Se."], "on_the_method": {"known_error": "In our tests on 27 semiconductors to which it gave under 1 eV, HSE06 missed the measured gap by 0.2 eV on average."}}, "run_times": {"this_property": ["r²SCAN+rVV10 single point, 7 runs (3 atoms): from 4 s (196 k-points) to 7 s (216 k-points) on 4 vCPUs, summing to 42 s.", "r²SCAN+rVV10 relaxation, 4 runs (3 atoms): from 8 s (576 k-points, 2 steps) to 17 s (600 k-points, 3 steps) on 4 vCPUs, summing to 48 s.", "r²SCAN+rVV10 relaxation (81 atoms, 2×2×2 k-mesh, 7 steps): 2.8 min on 16 vCPUs (AMD EPYC).", "r²SCAN+rVV10 single point with band energies, 8 runs (3 atoms): from 4 s (27 k-points, bands at 3 k-points) to 12 s (320 k-points, bands at 207 k-points) on 4 vCPUs, summing to 58 s.", "r²SCAN+rVV10 single point with band energies (81 atoms, 1 k-point, bands at 7 k-points): 73 s on 16 vCPUs (AMD EPYC).", "r²SCAN+rVV10+SOC single point with band energies, 3 runs (3 atoms): from 5 s (196 k-points, bands at 10 k-points) to 8 s (27 k-points, bands at 3 k-points) on 4 vCPUs (AMD EPYC), summing to 19 s.", "r²SCAN+rVV10+SOC single point with band energies (3 atoms, 196 k-points, with a search for the band edges over many further k-points): 3 s on 16 vCPUs (AMD EPYC).", "The learned potential PET-MAD, first guess at the structure, which DFT may not use (3 atoms): 14 s on 4 vCPUs (AMD EPYC).", "The learned potential PET-MAD, relaxations of the shaken end members, with the choice of their supercell (81 atoms): 29 s on 4 vCPUs (Intel Xeon).", "HSE06 single point with band energies, 4 runs (3 atoms, bands at 3 k-points): from 10 s (240 k-points) to 16 s (243 k-points) on 16 vCPUs (AMD EPYC), summing to 53 s.", "icet and the learned potential PET-MAD, search for a special quasirandom structure, and its relaxation to start DFT from (81 atoms): 19 s on 4 vCPUs (AMD EPYC).", "HSE06 single point with unfolded bands (81 atoms, 1 k-point, bands at 3 k-points): 28 min on 32 vCPUs (AMD EPYC).", "Together these used 17 vCPU-hours.", "Of these, the runs added for a random alloy's supercell (methods run: r²SCAN+rVV10, a learned potential, HSE06, r²SCAN+rVV10+SOC) used 17 vCPU-hours.", "A calculation may also rest on runs that weren't added for it.", "Its runs, timed or not, include those on its pure end members."]}}